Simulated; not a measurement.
{"formula": "Ag5PdBr8", "space_group": "I-4", "property": "relaxed structure and formation energy", "method": {"name": "r²SCAN+rVV10", "program": "dft"}, "notes": ["A learned potential took the relaxation's first steps, and DFT finished it. No distortion of lower symmetry was looked for, except any that an order of spins or orbitals brings, so the crystal may be unstable against one.", "The hull is built from a list of measured and predicted phases of these elements, in the same method. Most of those were relaxed by a learned potential and then loosely by DFT, which in a few left the potential's cell as it was.", "In our tests the cohesive energies of 22 transition metals missed by 0.4 eV per atom on average, and a compound carries its elements' errors in proportion.", "The states at the Fermi level are averaged over about 0.1 eV.", "A label such as Ag1 counts that element's sites, in the structure's order.", "The formation energy is relative to fcc Ag, fcc Pd (ferromagnetic in r²SCAN+rVV10, unlike the real metal; the moments lower that metal by about 10 meV per Pd atom) and solid Br₂.", "Our list of phases has no other structure of this formula, so none was compared."], "caution": "Some of these results are doubtful; see the notes after them.", "structure": {"cell": {"a": 9.138, "c": 8.407}, "sites": [["Ag", "2a", 0, 0, 0], ["Ag", "8g", 0.2381, 0.3107, 0.9043], ["Pd", "2c", 0, 0.5, 0.25], ["Br", "8g", 0.0547, 0.7241, 0.8873], ["Br", "8g", 0.0272, 0.7628, 0.3181]], "relaxed_in": "r²SCAN+rVV10", "before_relaxation": {"source": "a calculated one from the Alexandria database", "space_group": "I-4", "cell": {"a": 10.439, "c": 7.824}, "sites": [["Ag", "2a", 0, 0, 0], ["Ag", "8g", 0.1974, 0.2647, 0.9219], ["Pd", "2c", 0, 0.5, 0.25], ["Br", "8g", 0.0629, 0.7755, 0.8314], ["Br", "8g", 0.0744, 0.7205, 0.305]]}}, "values": {"formation_energy_eV_per_atom": -0.345, "energy_above_hull_meV_per_atom": 69, "cohesive_energy_eV_per_atom": 2.64, "band_gap_eV": 0.0, "states_at_fermi_level_per_eV_per_atom": 0.68, "unenhanced_sommerfeld_coefficient_mJ_per_K2_per_mol_of_atoms": 1.6, "density_g_per_cm3": 6.08, "volume_Å3_per_atom": 25.07, "magnetic_order": "none", "dimensions_of_bonding": 3, "is_polar": false, "nearest_neighbours_Å": {"Pd–Br": 2.48, "Ag–Br": 2.7}, "neighbours": {"Ag1": "8 Br (4 at 2.74 and 4 at 3.45 Å) [distorted AgBr₈ triangular dodecahedron]", "Ag2": "6 Br at 2.70 to 3.19 Å [AgBr₆ octahedron, uneven bonds, angles 73 to 121°]", "Pd": "4 Br at 2.48 Å [PdBr₄, with angles of 93 and 153°]", "Br1": "4 Ag at 2.70 to 2.94 Å", "Br2": "1 Pd at 2.48 Å and 4 Ag (2 at 2.77, 1 at 3.19 and 1 at 3.45 Å)"}, "shortest_distances_of_other_pairs_Å": {"Ag–Ag": 3.67, "Ag–Pd": 3.93}, "lowest_mixture_of_other_formulas": [{"formula": "AgBr", "space_group": "Fm-3m", "share_of_atoms": 0.476, "formation_energy_eV_per_atom": -0.436, "structure_is_from": "the Materials Project"}, {"formula": "Ag5Br6", "space_group": "C2/m", "share_of_atoms": 0.262, "formation_energy_eV_per_atom": -0.418, "structure_is_from": "Alexandria"}, {"formula": "Pd3Br8", "space_group": "P4_32_12", "share_of_atoms": 0.262, "formation_energy_eV_per_atom": -0.371, "structure_is_by_analogy": true}], "energy_above_that_mixture_meV_per_atom": 69}, "notes_on_the_results": {"notes": ["The crystal's relaxation moved far from the starting structure.", "Through its 8 Br, Ag1 shares faces with 4 Ag, edges with 4 Ag, and corners with 4 Ag and 4 Pd. Through its 6 Br, Ag2 shares a face with 1 Ag, edges with 3 Ag and 1 Pd, and corners with 9 Ag (Ag–Br–Ag 108 to 158°) and 1 Pd. Through its 4 Br, Pd shares edges with 4 Ag, and corners with 8 Ag.", "No lower state came from starting with parallel or opposed spins.", "Its Fermi level lies about 0.1 eV below a gap of about 0.3 eV, with 1 hole between them for every 14 atoms."], "on_the_method": {"known_error": "On compounds with a large volume per atom in our tests, it missed measured formation enthalpies by 0.06 eV per atom and volumes by 1.7% on average. Its competing phases and elements may have used any of our builds. Put on one zero, their energies agreed within 0.13 meV per atom in nine of ten, but about one magnetic run in fifty ended in another state."}}, "run_times": {"relaxation_and_ground_state": ["The learned potential PET-MAD, first guess at the structure, which DFT may not use (14 atoms): 9 s on 4 vCPUs (AMD EPYC).", "r²SCAN+rVV10 single point, 2 runs (14 atoms): 11 s (4×4×4 k-mesh, light settings) and 29 s (3×3×3 k-mesh, spin-polarised) on 4 vCPUs (Intel Xeon).", "r²SCAN+rVV10 single point, 12 runs: from 7 s (14 atoms, 4×4×4 k-mesh, spin-polarised, light settings) to 43 s (28 atoms, 32 k-points, spin-polarised, light settings) on 16 vCPUs (Intel Xeon), summing to 4.2 min.", "r²SCAN+rVV10 relaxation, 2 runs (14 atoms, 96 k-points): 10 s (2 steps) and 42 s (12 steps) on 16 vCPUs (Intel Xeon).", "r²SCAN+rVV10 single point with band energies (14 atoms, 5×5×5 k-mesh, bands at 87 k-points): 22 s on 16 vCPUs (Intel Xeon).", "Together these used 90 vCPU-minutes."]}}